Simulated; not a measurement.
{"formula": "SrLa2Ru", "space_group": "R-3m", "property": "relaxed structure and formation energy", "method": {"name": "r²SCAN", "program": "dft", "known_error": "On alloys and other crystals with few anions or none in our tests, it missed measured formation enthalpies by 0.05 eV per atom and volumes by 1.5% on average. Its competing phases and elements may have used any of our builds. Put on one zero, their energies agreed within 0.13 meV per atom in nine of ten, but about one magnetic run in fifty ended in another state."}, "notes": ["A learned potential took the relaxation's first steps, and DFT finished it. No distortion of lower symmetry was looked for, except any that an order of spins or orbitals brings, so the crystal may be unstable against one.", "In our tests the cohesive energies of 22 transition metals missed by 0.4 eV per atom on average, and a compound carries its elements' errors in proportion.", "The states at the Fermi level are averaged over about 0.1 eV."], "structure": {"cell": {"a": 4.191, "c": 30.512}, "sites": [["Sr", "3a", 0, 0, 0], ["La", "6c", 0, 0, 0.2152], ["Ru", "3b", 0, 0, 0.5]], "relaxed_in": "r²SCAN", "before_relaxation": {"source": "a calculated one from the Alexandria database", "space_group": "R-3m", "cell": {"a": 4.192, "c": 29.87}, "sites": [["Sr", "3a", 0, 0, 0], ["La", "6c", 0, 0, 0.2166], ["Ru", "3b", 0, 0, 0.5]]}}, "values": {"formation_energy_eV_per_atom": null, "cohesive_energy_eV_per_atom": 4.16, "band_gap_eV": 0.0, "states_at_fermi_level_per_eV_per_atom": 0.51, "unenhanced_sommerfeld_coefficient_mJ_per_K2_per_mol_of_atoms": 1.2, "density_g_per_cm3": 5.01, "volume_Å3_per_atom": 38.67, "magnetic_order": "antiferromagnetic", "kind_of_order_is_decided_in_this_method": true, "net_moment_μB_per_formula_unit": 0.0, "dimensions_of_bonding": 3, "is_polar": false, "nearest_neighbours_Å": {"La–Ru": 2.84, "Sr–Sr": 4.19}, "neighbours": {"Sr": "6 Sr at 4.19 Å and 6 La at 4.34 Å [cuboctahedron]", "La": "3 Ru at 2.84 Å, 9 La (3 at 3.82 and 6 at 4.19 Å) and 3 Sr at 4.34 Å", "Ru": "6 La at 2.84 Å [octahedron, angles 85 to 95°]"}, "energy_above_hull_meV_per_atom": null}, "notes_on_the_results": {"notes": ["The energy above the hull has no value, since the competing phases weren't searched for spins that no one atom holds, which could lower them too. Nor were the elements, so the formation energy, which such spins could change by much of its size, has no value either.", "The spin density's absolute value adds up to 0.91 μB per formula unit, and the moments within atomic spheres, without their signs, to 0.05. Before it's relaxed, this state lies 8.7 meV per atom below the one without spin. Another pattern of the spins is too close in energy to rank, so the pattern is in doubt, and with it the bands near the Fermi level. DFT often gives a metal weak moments that the real one lacks, so this one's may not be real."]}, "run_times": {"relaxation_and_ground_state": ["The learned potential PET-MAD, first guess at the structure, which DFT may not use (4 atoms): 9 s on 4 vCPUs (AMD EPYC).", "r²SCAN single point, 7 runs: from 6 s (4 atoms, 338 k-points, light settings) to 20 s (8 atoms, 169 k-points, spin-polarised, light settings) on 4 vCPUs, summing to 79 s.", "r²SCAN single point, 2 runs (8 atoms, 196 k-points, spin-polarised, light settings): 22 to 24 s each on 16 vCPUs (Intel Xeon).", "r²SCAN relaxation (4 atoms, 338 k-points, 6 steps): 16 s on 4 vCPUs (Intel Xeon).", "r²SCAN relaxation (4 atoms, 1,728 k-points, 5 steps): 16 s on 16 vCPUs (Intel Xeon).", "r²SCAN single point, 18 runs: from 8 s (4 atoms, 128 k-points, spin-polarised, light settings) to 3.0 min (8 atoms, 968 k-points, spin-polarised) on 4 vCPUs (Intel Xeon), summing to 13 min.", "r²SCAN relaxation (4 atoms, 1,936 k-points, spin-polarised, 6 steps): 12 min on 4 vCPUs (Intel Xeon).", "r²SCAN single point with band energies (4 atoms, 1,936 k-points, bands at 180 k-points, spin-polarised): 4.4 min on 4 vCPUs (Intel Xeon).", "Together these used 2.3 vCPU-hours."]}}